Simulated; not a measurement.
{"formula": "NaReO2F2", "space_group": "Cmcm", "property": "relaxed structure and formation energy", "method": {"name": "r²SCAN", "program": "dft", "known_error": "On oxides and halides in our tests, it missed measured formation enthalpies by 0.07 eV per atom and volumes by 1% on average. Its competing phases and elements may have used any of our builds. Put on one zero, their energies agreed within 0.13 meV per atom in nine of ten, but about one magnetic run in fifty ended in another state."}, "notes": ["A learned potential took the relaxation's first steps, and DFT finished it. No distortion of lower symmetry was looked for, except any that an order of spins or orbitals brings, so the crystal may be unstable against one.", "The values with spin–orbit coupling rest on a further run, with no atom moved and the spins started along c. All the others leave it out.", "The hull is built from a list of measured and predicted phases of these elements, in the same method. Most of those were relaxed by a learned potential and then loosely by DFT, which in a few left the potential's cell as it was.", "In our tests the cohesive energies of 22 transition metals missed by 0.4 eV per atom on average, and a compound carries its elements' errors in proportion.", "The states at the Fermi level are averaged over about 0.1 eV.", "A label such as O1 counts that element's sites, in the structure's order.", "The formation energy is relative to bcc Na, hcp Re, O₂ molecules and F₂ molecules.", "Our list of phases has no other structure of this formula, so none was compared.", "Without a U, r²SCAN can turn an insulating oxide or halide with moments into a metal.", "r²SCAN can give a metal moments that are too large, or that the real one lacks, and can choose the wrong order."], "values": {"formation_energy_eV_per_atom": -2.331, "energy_above_hull_meV_per_atom": 0, "cohesive_energy_eV_per_atom": 5.01, "band_gap_eV": 0.0, "states_at_fermi_level_per_eV_per_atom": 0.2, "unenhanced_sommerfeld_coefficient_mJ_per_K2_per_mol_of_atoms": 0.48, "density_g_per_cm3": 5.8, "volume_Å3_per_atom": 13.33, "magnetic_order": "antiferromagnetic", "kind_of_order_is_decided_in_this_method": true, "net_moment_μB_per_formula_unit": 0.0, "formation_energy_with_spin_orbit_eV_per_atom": -2.325, "band_gap_with_spin_orbit_eV": 0.0, "states_at_fermi_level_with_spin_orbit_per_eV_per_atom": 0.18, "dimensions_of_bonding": 3, "is_polar": false, "nearest_neighbours_Å": {"Re–O": 1.84, "Re–F": 2.03, "Na–F": 2.36}, "neighbours": {"Na": "6 F at 2.36 Å [distorted NaF₆ trigonal prism]", "Re": "4 O (2 at 1.84 and 2 at 1.88 Å) and 2 F at 2.03 Å [ReO₄F₂ octahedron, angles 82 to 96°]", "O1": "2 Re at 1.84 Å (180° apart)", "O2": "2 Re at 1.88 Å (171° apart)", "F": "1 Re at 2.03 Å and 3 Na at 2.36 Å"}, "shortest_distances_of_other_pairs_Å": {"Na–Re": 3.48, "Re–Re": 3.68, "Na–Na": 3.68}, "lowest_mixture_of_other_formulas": [{"formula": "Na2ReF6", "space_group": "P4_2/mnm", "share_of_atoms": 0.375, "formation_energy_eV_per_atom": -2.711, "structure_is_from": "OQMD"}, {"formula": "ReO3", "space_group": "Pm-3m", "share_of_atoms": 0.333, "formation_energy_eV_per_atom": -1.765, "structure_is_from": "the Materials Project"}, {"formula": "NaF", "space_group": "Fm-3m", "share_of_atoms": 0.167, "formation_energy_eV_per_atom": -2.951, "structure_is_from": "the Materials Project"}, {"formula": "ReO2", "space_group": "Pbcn", "share_of_atoms": 0.125, "formation_energy_eV_per_atom": -1.644, "structure_is_from": "the Materials Project"}], "energy_above_that_mixture_meV_per_atom": -29}, "structure": {"cell": {"a": 3.742, "b": 15.623, "c": 5.47}, "sites": [["Na", "4c", 0, 0.3012, 0.25], ["Re", "4c", 0, 0.0788, 0.25], ["O", "4a", 0, 0, 0], ["O", "4c", 0, 0.5883, 0.25], ["F", "8f", 0, 0.1766, 0.0055]], "relaxed_in": "r²SCAN", "before_relaxation": {"source": "a guess, made by putting other elements into another crystal's structure, and relaxing or resizing it with learned potentials", "space_group": "Cmcm", "cell": {"a": 3.723, "b": 15.711, "c": 5.493}, "sites": [["Na", "4c", 0, 0.3013, 0.25], ["Re", "4c", 0, 0.0785, 0.25], ["O", "4a", 0, 0, 0], ["O", "4c", 0, 0.587, 0.25], ["F", "8f", 0, 0.1769, 0.0065]]}}, "notes_on_the_results": {"notes": ["Through its 6 F, Na shares edges with 6 Na and 1 Re, and corners with 4 Re. Through its 4 O and 2 F, Re shares an edge with 1 Na, and corners with 4 Na and 4 Re (Re–O–Re 171 to 180°).", "The relaxed crystal is itself among the listed phases, one built by analogy with a form of NaNbO₂F₂."]}, "run_times": {"relaxation_and_ground_state": ["The learned potential PET-MAD, first guess at the structure, which DFT may not use (12 atoms): 8 s on 4 vCPUs (Intel Xeon).", "r²SCAN single point, 7 runs (12 atoms): from 7 s (160 k-points, light settings) to 23 s (560 k-points) on 4 vCPUs, summing to 94 s.", "r²SCAN single point, 7 runs (spin-polarised): from 7 s (24 atoms, 60 k-points, light settings) to 20 s (24 atoms, 96 k-points, light settings) on 16 vCPUs, summing to 90 s.", "r²SCAN relaxation, 5 runs (12 atoms): from 10 s (560 k-points, 4 steps) to 31 s (560 k-points, spin-polarised, 5 steps) on 16 vCPUs, summing to 84 s.", "r²SCAN single point with band energies (12 atoms, 560 k-points, bands at 235 k-points, spin-polarised): 26 s on 16 vCPUs (AMD EPYC).", "r²SCAN single point with density of states (12 atoms, 120 k-points, 960-point k-mesh for the density of states, spin-polarised): 21 s on 16 vCPUs (Intel Xeon).", "r²SCAN+SOC single point with density of states (12 atoms, 120 k-points, 960-point k-mesh for the density of states): 53 s on 16 vCPUs (AMD EPYC).", "Together these used 80 vCPU-minutes."]}}